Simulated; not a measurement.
{"formula": "Cu3Al14S24", "space_group": "Cm", "property": "Bader charges", "method": {"name": "r²SCAN, with Bader's analysis of the density", "program": "our DFT code", "known_error": "In our tests on over 100 crystals, our DFT code's and VASP's mean charges of an element differed by 0.01 e in the median, and by about 0.3 e at most, in perchlorates, where our DFT code's match a calculation with all the electrons."}, "notes": ["Sites are numbered by element in the order of the structure's list, and are given only where an element's atoms differ by 0.05 e or more.", "A Bader charge is not an oxidation state: in a salt it's usually smaller, and in an alloy it also counts how the atoms share the space.", "Our own script averages the atoms' charges, and gives any maximum of the density on a bond between two like atoms of a non-metal or metalloid to those atoms.", "Electrons between the atoms, as in an electride, count as an atom's unless the density has a maximum there.", "The remaining notes are on the crystal's structure and ground state.", "r²SCAN can give a metal moments that are too large, or that the real one lacks, and can choose the wrong order."], "values": {"mean_charges_e": {"Cu": 0.63, "Al": 2.37, "S": -1.46}, "charges_of_unlike_sites_e": {"Cu1": 0.66, "Cu2": 0.58, "Cu3": 0.64, "S1": -1.48, "S2": -1.58, "S3": -1.44, "S4": -1.49, "S5": -1.46, "S6": -1.58, "S7": -1.59, "S8": -1.03, "S9": -1.39, "S10": -1.58, "S11": -1.47, "S12": -1.59, "S13": -1.58, "S14": -1.08, "S15": -1.58, "S16": -1.46, "S17": -1.47, "S18": -1.49}, "mean_basin_volumes_Å3": {"Cu": 13.5, "Al": 4.8, "S": 26.2}}, "structure": {"cell": {"a": 12.093, "b": 7.053, "c": 17.252, "beta": 90.33}, "sites": [["Cu", "2a", 0, 0, 0], ["Cu", "2a", 0.3276, 0, 0.3386], ["Cu", "2a", 0.665, 0, 0.6762], ["Al", "2a", 0.1715, 0, 0.5501], ["Al", "2a", 0.3211, 0, 0.0858], ["Al", "2a", 0.337, 0, 0.7132], ["Al", "2a", 0.6561, 0, 0.0386], ["Al", "2a", 0.6607, 0, 0.4211], ["Al", "2a", 0.833, 0, 0.2147], ["Al", "2a", 0.9902, 0, 0.7554], ["Al", "2a", 0.9945, 0, 0.3732], ["Al", "4b", 0.0719, 0.2393, 0.2139], ["Al", "4b", 0.2489, 0.254, 0.8802], ["Al", "4b", 0.4096, 0.2393, 0.549], ["S", "2a", 0.1512, 0, 0.2929], ["S", "2a", 0.1747, 0, 0.7978], ["S", "2a", 0.3289, 0, 0.9572], ["S", "2a", 0.3296, 0, 0.4704], ["S", "2a", 0.4907, 0, 0.6264], ["S", "2a", 0.5014, 0, 0.1319], ["S", "2a", 0.659, 0, 0.2885], ["S", "2a", 0.6757, 0, 0.8024], ["S", "2a", 0.82, 0, 0.9627], ["S", "2a", 0.8393, 0, 0.4654], ["S", "2a", 0.9918, 0, 0.1352], ["S", "2a", 0.9971, 0, 0.6203], ["S", "4b", 0.0738, 0.2327, 0.4652], ["S", "4b", 0.089, 0.2574, 0.9598], ["S", "4b", 0.236, 0.2684, 0.1332], ["S", "4b", 0.2526, 0.2343, 0.6288], ["S", "4b", 0.4119, 0.2343, 0.7994], ["S", "4b", 0.4142, 0.2641, 0.2937]], "relaxed_in": "r²SCAN", "starting_structure": "a calculated one from the Materials Project"}, "ground_state": {"method": "r²SCAN", "program": "our DFT code", "energy_above_hull_meV_per_atom": 56, "magnetic_order": "antiferromagnetic"}, "notes_on_the_results": {"notes": ["The remaining notes are on the crystal's structure and ground state.", "The ground state's Fermi level lies about 0.6 eV below a gap of about 1.5 eV, with 6 holes between them for every 82 atoms."]}, "run_times": {"this_property": ["Our DFT code, r²SCAN single point with Bader charges (82 atoms, 60 k-points, spin-polarised): 17 min on 16 vCPUs (AMD EPYC)."]}}